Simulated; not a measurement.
{"material": "amorphous SiO₂/largely crystalline HfO₂ with an oxide layer of 75% Ta and 25% Sc", "family": "dipole layers between amorphous silica and largely crystalline hafnia", "design": {"dopant": "Sc", "codopant": "Ta", "share": 75}, "added_cations_1e14_per_cm2": {"Sc": 1.81, "Ta": 5.44}, "method": "Learned potentials made this structure. NEP89 quenched the two films, and PET-MAD relaxed them, and then, with every mass set to 25 u, melted the middle of the stack at 5000 K, held it at 3200 K for 4.5 ps, cooled it to 1400 K in 9 ps and then to 100 K, and relaxed it. r²SCAN at 500 eV (PAW, Γ point, dipole correction) then relaxed it for up to 12 steps, towards 0.12 eV/Å. Atoms tagged 0 stayed where the potentials put them, and those tagged 2 moved as one body. The undoped stacks' and crystalline oxides' values were calculated beforehand in the DFT code, with the same PAW files. A threshold shift is the vacuum step of a blank, which is the same stack with a layer of HfO₂, less this stack's.", "check_against_measurements": "This method missed its check: for six elements, differences between mean shifts were 0.32 V off, where 0.25 was allowed and predicting no change gives 0.44. That supports a large change's direction, and not its size. The other quantities are unchecked. Measured with Sc alone, in other stacks: −0.05 V for a whole film of its oxide, with fixed charge taken out (Adachi et al., ECS Transactions 11(4), 157, 2007).", "limits": "There is no silicon channel, gate metal or fixed charge, and the layer was put at the interface by hand. The potentials have no explicit long-range electrostatics. PET-MAD's energies favour large dipoles more than r²SCAN's do, so it probably exaggerates differences between layers. The slab's free faces can set its gap. The melt's height is fixed by an assumed volume for each oxide, which the added thickness mostly repeats.", "note": "This is one small glass. Its step scatters from glass to glass by 0.6 to 1.2 V, depending on the layer, so only the mean of many is a prediction. A state's shares are as the DFT code divides it among the atoms, and another division would give other shares.", "zero_of_the_shifts": "The blank only adds HfO₂ to HfO₂, which should shift nothing, yet its vacuum step lies 0.26 ± 0.05 V from that of the stack with no layer, for an unknown cause. So the zero of these shifts is unsure by about that much, and those from the blank were mostly more negative than the measured ones. This layer's mean shift is negative from the blank and positive from the stack with no layer, so the calculation doesn't show which way it moves a threshold.", "threshold_shift_of_all_cells_V": {"mean": -0.075, "standard_error": 0.071, "cells": 124, "mean_from_the_stack_with_no_layer": 0.193}, "r2SCAN": {"vacuum_step_hafnia_less_silica_eV": -2.388, "slab_gap_eV": 3.735, "highest_filled_state_shares": {"O": 0.95, "Si": 0.03, "Hf": 0.0, "Sc": 0.01, "Ta": 0.0}, "lowest_empty_state_shares": {"O": 0.35, "Si": 0.0, "Hf": 0.07, "Sc": 0.01, "Ta": 0.56}, "threshold_shift_V": 0.795, "largest_force_left_eV_per_angstrom": 0.084, "dopants": {"Sc": {"effective_coordination_number": 4.34, "oxygen_bond_angstrom": 2.036, "share_of_its_oxygens_on_Si": 0.22, "share_of_its_oxygens_on_Hf": 0.33}, "Ta": {"effective_coordination_number": 4.36, "oxygen_bond_angstrom": 1.901, "share_of_its_oxygens_on_Si": 0.17, "share_of_its_oxygens_on_Hf": 0.48}}, "Si_O_Si_bridges": 44, "oxygens_on_one_Si": 8, "O_O_bonds": 0}, "structure_from_the_learned_potentials": {"cell_angstrom": [10.5, 10.5, 29.0], "elements": "O O O Si O Si O Si O O O Si Si O Si O Si O O Si O O O Si Si O O O Si Si O Si O Si O Si O Si O Si O O Si O Si O O O O Si O O O O O O O O O O Si O Si O Si O O O O O Si O O O O O Hf O Hf Hf Hf Hf O O O O Hf O O Hf O O Hf O O Hf O O Hf O O O Hf O O O O Hf O Hf Hf O O O Hf O Hf O Hf O Hf O O Hf O O O O O O O O O O Hf Hf O Hf O Hf O O Hf O O O O O O O Sc O Ta O O Ta O Ta O O O Sc O Ta Ta O O O Ta O", "tags": "00010110010111000001011011011100011010101001101101001010110000110101000111112111221121212222221222112111212122122211121211122221211211212212211211111111111111111111111111", "positions_angstrom": [[5.747, 2.725, 7.386], [1.735, 3.892, 5.417], [0.318, 4.396, 7.564], [6.259, 3.101, 8.912], [6.294, 5.914, 7.246], [7.496, 8.484, 16.068], [1.097, 3.655, 9.931], [0.259, 4.372, 5.936], [9.318, 0.576, 5.156], [7.912, 4.796, 11.458], [5.131, 6.697, 5.15], [9.645, 8.444, 10.935], [0.59, 4.925, 9.044], [10.343, 2.012, 11.857], [8.843, 1.992, 5.816], [10.344, 5.91, 5.533], [7.461, 5.685, 8.348], [9.013, 8.357, 5.796], [1.593, 8.544, 7.52], [6.774, 8.033, 10.306], [6.5, 4.325, 5.195], [5.646, 8.888, 9.528], [9.981, 9.78, 11.845], [5.953, 2.95, 5.797], [1.609, 7.847, 8.997], [6.351, 7.891, 11.886], [3.918, 0.04, 8.382], [9.723, 5.438, 9.755], [9.372, 5.466, 11.344], [4.235, 8.952, 8.746], [9.634, 3.344, 5.326], [9.035, 6.769, 5.998], [1.346, 0.962, 8.188], [0.862, 3.276, 11.525], [6.367, 2.854, 12.185], [6.416, 5.857, 5.617], [0.34, 8.328, 9.858], [2.049, 9.017, 6.037], [6.55, 1.735, 9.719], [10.226, 0.905, 8.219], [6.984, 6.569, 9.628], [4.352, 7.884, 7.489], [3.193, 3.701, 6.145], [1.594, 6.216, 8.95], [6.35, 4.314, 11.502], [0.735, 9.336, 5.18], [3.004, 8.376, 9.651], [5.529, 5.318, 12.445], [9.304, 1.963, 7.385], [6.447, 1.44, 11.353], [8.743, 6.346, 7.57], [9.842, 10.011, 7.492], [0.056, 4.617, 12.071], [4.4, 3.028, 5.232], [8.218, 8.761, 10.216], [3.531, 5.275, 6.626], [5.53, 4.061, 10.064], [8.758, 7.365, 16.08], [7.236, 1.981, 5.481], [2.794, 10.474, 6.145], [9.833, 9.723, 5.892], [7.792, 6.409, 5.042], [9.467, 0.771, 11.306], [7.905, 0.808, 11.722], [3.943, 6.858, 6.253], [9.675, 0.854, 9.712], [7.516, 4.09, 8.665], [9.471, 7.05, 11.768], [2.828, 7.73, 5.439], [3.059, 2.506, 7.268], [2.815, 0.906, 7.497], [5.104, 0.696, 11.779], [9.762, 2.031, 16.081], [5.814, 1.748, 17.159], [1.29, 7.622, 13.697], [5.983, 0.32, 19.832], [0.407, 5.551, 23.527], [5.19, 5.521, 19.94], [3.026, 8.786, 17.153], [0.504, 4.942, 20.006], [2.158, 8.216, 22.423], [7.406, 5.552, 23.527], [8.073, 0.47, 18.305], [7.802, 3.313, 18.66], [7.408, 6.804, 21.944], [9.136, 8.85, 20.147], [9.156, 8.215, 22.426], [7.089, 5.942, 18.268], [7.405, 4.08, 22.14], [5.654, 2.964, 22.43], [0.406, 9.33, 22.14], [9.155, 4.404, 23.955], [7.408, 0.299, 23.533], [7.404, 1.553, 21.952], [2.084, 3.228, 20.356], [0.407, 0.298, 23.534], [5.661, 9.652, 23.955], [2.157, 4.402, 23.957], [7.233, 9.197, 19.449], [2.599, 5.586, 19.592], [7.409, 9.333, 22.136], [5.784, 3.049, 20.204], [0.604, 9.332, 19.741], [6.344, 8.085, 15.015], [5.652, 1.596, 23.906], [9.106, 4.775, 20.592], [2.155, 6.844, 23.895], [1.414, 2.019, 18.686], [5.656, 6.847, 23.897], [3.905, 5.552, 23.526], [3.905, 3.994, 19.614], [3.903, 4.078, 22.137], [9.154, 9.65, 23.958], [9.158, 1.594, 23.906], [3.933, 7.19, 19.772], [1.87, 0.371, 20.091], [5.484, 5.624, 17.066], [2.154, 1.592, 23.908], [7.265, 4.845, 19.855], [5.654, 4.406, 23.952], [3.891, 0.349, 20.092], [2.178, 0.07, 12.964], [6.981, 8.583, 17.614], [2.154, 2.961, 22.432], [0.406, 6.803, 21.942], [3.907, 6.804, 21.942], [2.159, 9.65, 23.953], [1.915, 2.744, 16.846], [9.159, 6.845, 23.899], [10.195, 5.22, 16.278], [10.434, 6.48, 18.87], [0.406, 1.552, 21.95], [1.998, 4.825, 14.486], [3.65, 1.942, 18.926], [9.154, 2.964, 22.431], [3.843, 2.042, 16.534], [3.904, 1.553, 21.95], [5.659, 8.216, 22.423], [0.145, 3.471, 18.781], [3.909, 0.299, 23.533], [3.911, 9.332, 22.139], [5.758, 8.147, 20.338], [0.094, 7.005, 17.059], [0.406, 4.078, 22.14], [3.838, 9.219, 19.0], [4.386, 4.067, 17.618], [3.927, 1.964, 14.646], [2.264, 2.926, 12.184], [1.134, 8.663, 17.911], [0.362, 9.959, 15.541], [3.57, 1.553, 12.764], [3.089, 0.262, 16.979], [2.785, 6.464, 14.559], [1.986, 6.964, 16.287], [9.305, 3.91, 14.349], [6.749, 1.808, 18.701], [7.596, 6.186, 13.814], [9.554, 0.394, 16.682], [3.168, 8.894, 15.1], [0.108, 0.448, 18.319], [6.915, 4.618, 15.979], [0.552, 3.653, 15.396], [3.896, 7.23, 13.144], [8.425, 5.266, 15.176], [1.619, 9.378, 14.196], [8.17, 9.938, 15.767], [2.084, 8.121, 20.394], [4.262, 7.156, 17.732], [5.763, 6.952, 13.412], [4.592, 6.033, 15.212]]}, "structure_after_r2SCAN": {"cell_angstrom": [10.5, 10.5, 29.0], "elements": "O O O Si O Si O Si O O O Si Si O Si O Si O O Si O O O Si Si O O O Si Si O Si O Si O Si O Si O Si O O Si O Si O O O O Si O O O O O O O O O O Si O Si O Si O O O O O Si O O O O O Hf O Hf Hf Hf Hf O O O O Hf O O Hf O O Hf O O Hf O O Hf O O O Hf O O O O Hf O Hf Hf O O O Hf O Hf O Hf O Hf O O Hf O O O O O O O O O O Hf Hf O Hf O Hf O O Hf O O O O O O O Sc O Ta O O Ta O Ta O O O Sc O Ta Ta O O O Ta O", "tags": "00010110010111000001011011011100011010101001101101001010110000110101000111112111221121212222221222112111212122122211121211122221211211212212211211111111111111111111111111", "positions_angstrom": [[5.747, 2.725, 7.386], [1.735, 3.892, 5.417], [0.318, 4.396, 7.564], [6.263, 3.1, 8.902], [6.294, 5.914, 7.246], [7.241, 8.647, 15.907], [1.069, 3.647, 9.888], [0.259, 4.372, 5.936], [9.318, 0.576, 5.156], [7.856, 4.784, 11.448], [5.131, 6.697, 5.15], [9.646, 8.418, 10.948], [0.574, 4.94, 9.033], [10.42, 1.993, 11.876], [8.843, 1.992, 5.816], [10.344, 5.91, 5.533], [7.461, 5.685, 8.348], [9.013, 8.357, 5.796], [1.593, 8.544, 7.52], [6.773, 8.07, 10.266], [6.5, 4.325, 5.195], [5.69, 8.929, 9.441], [10.027, 9.767, 11.916], [5.953, 2.95, 5.797], [1.62, 7.86, 9.004], [6.236, 7.947, 11.8], [3.918, 0.04, 8.382], [9.692, 5.422, 9.741], [9.323, 5.438, 11.324], [4.244, 8.958, 8.728], [9.634, 3.344, 5.326], [9.035, 6.769, 5.998], [1.346, 0.962, 8.188], [0.886, 3.293, 11.479], [6.289, 2.859, 12.166], [6.416, 5.857, 5.617], [0.358, 8.353, 9.892], [2.049, 9.017, 6.037], [6.605, 1.754, 9.723], [10.226, 0.905, 8.219], [7.012, 6.597, 9.621], [4.352, 7.884, 7.489], [3.193, 3.701, 6.145], [1.572, 6.232, 8.964], [6.288, 4.322, 11.479], [0.735, 9.336, 5.18], [3.02, 8.382, 9.651], [5.432, 5.347, 12.369], [9.304, 1.963, 7.385], [6.482, 1.442, 11.347], [8.743, 6.346, 7.57], [9.842, 10.011, 7.492], [0.015, 4.584, 12.033], [4.4, 3.028, 5.232], [8.226, 8.81, 10.267], [3.531, 5.275, 6.626], [5.499, 4.053, 10.031], [8.521, 7.554, 15.914], [7.236, 1.981, 5.481], [2.794, 10.474, 6.145], [9.833, 9.723, 5.892], [7.792, 6.409, 5.042], [9.504, 0.789, 11.318], [7.958, 0.865, 11.76], [3.943, 6.858, 6.253], [9.706, 0.824, 9.73], [7.516, 4.09, 8.665], [9.41, 7.022, 11.745], [2.828, 7.73, 5.439], [3.059, 2.506, 7.268], [2.815, 0.906, 7.497], [5.17, 0.64, 11.738], [9.412, 2.235, 15.848], [5.568, 2.046, 17.017], [1.048, 7.73, 13.297], [5.636, 0.528, 19.628], [0.103, 5.76, 23.272], [4.905, 5.739, 19.629], [2.772, 8.963, 16.804], [0.226, 5.225, 19.793], [1.854, 8.425, 22.167], [7.102, 5.761, 23.272], [7.775, 0.628, 18.152], [7.602, 3.463, 18.635], [7.104, 7.013, 21.688], [8.855, 9.04, 19.918], [8.852, 8.424, 22.17], [6.848, 6.067, 17.947], [7.101, 4.289, 21.884], [5.35, 3.174, 22.174], [0.102, 9.54, 21.884], [8.851, 4.613, 23.699], [7.104, 0.509, 23.278], [7.1, 1.763, 21.696], [1.789, 3.445, 20.123], [0.102, 0.508, 23.278], [5.357, 9.862, 23.699], [1.852, 4.611, 23.701], [6.958, 9.437, 19.246], [2.319, 5.802, 19.364], [7.105, 9.542, 21.88], [5.434, 3.251, 19.983], [0.315, 9.484, 19.421], [6.073, 8.2, 14.897], [5.347, 1.805, 23.65], [8.818, 5.179, 20.359], [1.851, 7.053, 23.639], [1.071, 2.252, 18.46], [5.352, 7.056, 23.642], [3.601, 5.761, 23.27], [3.604, 4.194, 19.361], [3.599, 4.288, 21.882], [8.85, 9.86, 23.702], [8.854, 1.803, 23.65], [3.644, 7.416, 19.498], [1.527, 0.557, 19.832], [5.166, 5.798, 16.809], [1.85, 1.801, 23.652], [6.994, 5.094, 19.61], [5.35, 4.615, 23.696], [3.548, 0.531, 19.83], [2.177, 0.197, 12.652], [6.72, 8.742, 17.447], [1.85, 3.171, 22.176], [0.102, 7.012, 21.686], [3.603, 7.014, 21.686], [1.855, 9.859, 23.697], [1.604, 2.834, 16.59], [8.855, 7.054, 23.644], [9.926, 5.351, 16.164], [10.257, 6.814, 18.673], [0.102, 1.761, 21.694], [1.71, 5.011, 14.27], [3.277, 2.116, 18.657], [8.85, 3.173, 22.175], [3.611, 2.241, 16.318], [3.599, 1.762, 21.694], [5.355, 8.425, 22.167], [-0.136, 3.758, 18.562], [3.604, 0.508, 23.277], [3.607, 9.541, 21.883], [5.445, 8.37, 20.094], [-0.131, 7.17, 16.815], [0.102, 4.288, 21.884], [3.492, 9.423, 18.717], [4.022, 4.282, 17.367], [3.861, 2.215, 14.451], [2.317, 3.025, 12.094], [0.849, 8.925, 17.54], [0.126, 10.275, 15.107], [3.632, 1.638, 12.617], [3.037, 0.383, 16.575], [2.479, 6.666, 14.24], [1.72, 7.096, 16.022], [9.02, 4.133, 14.188], [6.494, 1.991, 18.555], [7.412, 6.366, 13.719], [9.352, 0.56, 16.354], [2.733, 8.988, 14.743], [-0.193, 0.659, 18.034], [6.546, 4.715, 15.733], [0.276, 3.836, 15.173], [3.693, 7.289, 12.839], [8.124, 5.419, 15.108], [1.271, 9.557, 13.704], [7.897, 10.1, 15.575], [1.792, 8.333, 20.139], [3.984, 7.356, 17.47], [5.534, 7.019, 13.285], [4.311, 6.225, 14.968]]}, "run_times": ["melt and quench of 2 cells with the learned potential PET-MAD, 64 runs (170 atoms): 2,195 to 5,505 s each on 4 vCPUs (AMD EPYC, Intel Xeon).", "r²SCAN relaxation, 126 runs (170 atoms): 146 to 971 s each on 16 vCPUs (AMD EPYC, Intel Xeon).", "HSE06 single point, 4 runs (170 atoms): 446 to 531 s each on 16 vCPUs (AMD EPYC)."]}